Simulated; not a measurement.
{"formula": "BaTa4O11", "space_group": "P6_322", "property": "band gap under pressure", "method": {"name": "r²SCAN, from cells of slightly less and more volume with the shape and atoms relaxed, at 0 K", "program": "dft", "known_error": "In our tests of r²SCAN on nine mostly stiff crystals without moments, the gap's dE/d ln V was on average 1.0 eV from the measured one and its dE/dP 7 meV per GPa, though a soft crystal's error per GPa can be many times that."}, "notes": ["The slopes leave out spin–orbit coupling, which can change them.", "The remaining notes are on the crystal's structure and ground state.", "In a wide-gap oxide of Ti, V, Nb, Ta, Mo or W, the gap in r²SCAN is typically 0 to 15% below the measured edge of absorption, by our tests.", "With spin–orbit coupling a gap in r²SCAN is usually too narrow, so it needn't be nearer the real one than the gap without."], "caution": "Some of these results are doubtful; see the notes after them.", "structure": {"cell": {"a": 6.316, "c": 12.463}, "sites": [["Ba", "2c", "1/3", "2/3", 0.25], ["Ta", "2d", "1/3", "2/3", 0.75], ["Ta", "6g", 0.6459, 0, 0], ["O", "4f", "1/3", "2/3", 0.0327], ["O", "6g", 0.243, 0, 0], ["O", "12i", 0.0713, 0.4349, 0.6523]], "relaxed_in": "r²SCAN", "starting_structure": "a calculated one from the Materials Project"}, "values": {"gap_slope_with_pressure_meV_per_GPa": 23.5, "gap_slope_with_log_volume_eV": -4.3, "least_direct_gap_slope_with_log_volume_eV": null, "hydrostatic_bulk_modulus_GPa": 183}, "ground_state": {"method": "r²SCAN", "program": "dft", "energy_above_hull_meV_per_atom": 12, "band_gap_eV": 3.98, "band_gap_with_spin_orbit_eV": 3.77, "magnetic_order": "none"}, "notes_on_the_results": {"notes": ["With 2% less and more volume (steps of 0.02 in ln V), and the shape and atoms relaxed, the pressure changes by +3.78 and −3.55 GPa, which is a bulk modulus of 183 GPa. Each 1% of volume changes a by 0.40% and c by 0.20%.", "The r²SCAN gap changes by +87 meV when squeezed and by −85 meV when stretched, so dE/d ln V is −4.30 eV and dE/dP is 23.5 meV per GPa.", "The least direct gap changes by +40 meV when squeezed and by −59 meV when stretched. Those make no single slope. The squeezed side alone gives a dE/d ln V of −2.01 eV and the stretched side −2.93, and neither counts as a result.", "In this method a strain lowers the structure's energy, so it is mechanically unstable, and these results are for it with its symmetry kept.", "The remaining notes are on the crystal's structure and ground state.", "Another structure of this formula, one built by analogy with a form of PbTa₄O₁₁, in space group R32, lies 11 meV per atom below the crystal."]}, "run_times": {"this_property": ["r²SCAN relaxation in a fixed cell, 5 runs (32 atoms, 108 k-points): from 15 s (1 step) to 34 s (5 steps) on 16 vCPUs (AMD EPYC), summing to 2.2 min.", "r²SCAN single point with band energies, 3 runs (32 atoms, 32 k-points, bands at 39 k-points): 21 to 22 s each on 16 vCPUs (AMD EPYC), summing to 65 s.", "Together these used 52 vCPU-minutes."]}}